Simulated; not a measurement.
{"series": "Ions by the loss of I from SnF₃₋ₙIₙ, in the gas", "what_changes": "the number of F ligands that I replaces, n", "about": "These values are gathered from the members' own records, and the series may have further members that aren't given here. A pair of members is compared in the methods that have both. The methods disagree on it if two put it in opposite orders, each by more than any stated margin, and it's otherwise too close to tell if one is within that margin. Signs are counted likewise. A percentage is null where the mean size is within the margin. Agreement between methods doesn't show that they're right.", "quantities": [{"quantity": "the threshold at 0 K of dissociative attachment, with the electron on what is lost, in eV", "methods_and_checks": ["A threshold is the least energy that an electron has to bring for the parts at rest, with no barrier or resonance calculated, and a negative one means that the step gives out energy. Single points in PySCF, in a triple-zeta basis with diffuse functions (quadruple zeta for CCSD(T)), on ωB97X-D3(BJ) structures, with a shared spin–orbit shift and, unless the value is vertical, zero-point energy. A member may never have been made. Each ion has the lowest form that any start reached. Other isomers weren't searched for, and may lie lower. Thresholds of attachment aren't checked against measurements."], "members": [{"member": "e⁻ + SnF2I → SnF2 + I⁻", "ωB97M-V": -2.48, "PBE0-D3(BJ)": -2.3, "r²SCAN-D4": -2.26, "B2GP-PLYP-D3(BJ)": -2.39, "CCSD(T)": -2.5}, {"member": "e⁻ + SnFI2 → SnFI + I⁻", "ωB97M-V": -2.17, "PBE0-D3(BJ)": -2.01, "r²SCAN-D4": -1.99, "B2GP-PLYP-D3(BJ)": -2.08, "CCSD(T)": -2.19}, {"member": "e⁻ + SnI3 → SnI2 + I⁻", "ωB97M-V": -1.97, "PBE0-D3(BJ)": -1.82, "r²SCAN-D4": -1.83, "B2GP-PLYP-D3(BJ)": -1.88, "CCSD(T)": -1.99}], "agreement": {"margin": 0.05, "all methods": {"on_each_member's_sign": {"agree": 3, "disagree": 0}, "on_each_pair's_order": {"agree": 3, "disagree": 0}}, "PBE0-D3(BJ) against ωB97M-V": {"on_each_member's_sign": {"agree": 3, "disagree": 0}, "on_each_pair's_order": {"agree": 3, "disagree": 0}, "mean_difference": 0.163, "mean_absolute_difference_as_percent_of_the_mean_size": 7.4, "mean_absolute_difference_in_changes_between_members_as_percent_of_their_mean_size": 5.9}, "r²SCAN-D4 against ωB97M-V": {"on_each_member's_sign": {"agree": 3, "disagree": 0}, "on_each_pair's_order": {"agree": 3, "disagree": 0}, "mean_difference": 0.18, "mean_absolute_difference_as_percent_of_the_mean_size": 8.2, "mean_absolute_difference_in_changes_between_members_as_percent_of_their_mean_size": 15.7}, "B2GP-PLYP-D3(BJ) against ωB97M-V": {"on_each_member's_sign": {"agree": 3, "disagree": 0}, "on_each_pair's_order": {"agree": 3, "disagree": 0}, "mean_difference": 0.09, "mean_absolute_difference_as_percent_of_the_mean_size": 4.1, "mean_absolute_difference_in_changes_between_members_as_percent_of_their_mean_size": 0.0}, "CCSD(T) against ωB97M-V": {"on_each_member's_sign": {"agree": 3, "disagree": 0}, "on_each_pair's_order": {"agree": 3, "disagree": 0}, "mean_difference": -0.02, "mean_absolute_difference_as_percent_of_the_mean_size": 0.9, "mean_absolute_difference_in_changes_between_members_as_percent_of_their_mean_size": 0.0}}}, {"quantity": "the threshold at 0 K of dissociative ionisation, in eV", "methods_and_checks": ["A threshold is the least energy that an electron has to bring for the parts at rest, with no barrier or resonance calculated, and a negative one means that the step gives out energy. Single points in PySCF, in a triple-zeta basis with diffuse functions (quadruple zeta for CCSD(T)), on ωB97X-D3(BJ) structures, with a shared spin–orbit shift and, unless the value is vertical, zero-point energy. A member may never have been made. Each ion has the lowest form that any start reached. Other isomers weren't searched for, and may lie lower. The check that follows covers only the members that are marked as within it. On 16 measured thresholds of dissociative ionisation (of halomethanes, three hydrides and three carbonyls), ωB97M-V is off by a mean of 0.25 eV (2.1%), which passes the limit of 3% that was set beforehand, as do its trends."], "members": [{"member": "e⁻ + SnF2I → SnF2⁺ + I + 2 e⁻", "ωB97M-V": 11.5, "PBE0-D3(BJ)": 11.62, "r²SCAN-D4": 11.63, "B2GP-PLYP-D3(BJ)": 11.65, "CCSD(T)": 11.6}, {"member": "e⁻ + SnFI2 → SnFI⁺ + I + 2 e⁻", "ωB97M-V": 9.86, "PBE0-D3(BJ)": 10.15, "r²SCAN-D4": 10.23, "B2GP-PLYP-D3(BJ)": 9.98, "CCSD(T)": 9.94}, {"member": "e⁻ + SnI3 → SnI2⁺ (rearranged) + I + 2 e⁻", "note": "SnI2⁺ has 1 new I–I contact at a bonding distance (3.15 Å). So this value isn't comparable with an intact ion's.", "ωB97M-V": 9.7, "PBE0-D3(BJ)": 9.78, "r²SCAN-D4": 9.83, "B2GP-PLYP-D3(BJ)": 9.68, "CCSD(T)": 9.7}], "agreement": {"margin": 0.05, "all methods": {"on_each_member's_sign": {"agree": 3, "disagree": 0}, "on_each_pair's_order": {"agree": 3, "disagree": 0}}, "PBE0-D3(BJ) against ωB97M-V": {"on_each_member's_sign": {"agree": 3, "disagree": 0}, "on_each_pair's_order": {"agree": 3, "disagree": 0}, "mean_difference": 0.163, "mean_absolute_difference_as_percent_of_the_mean_size": 1.6, "mean_absolute_difference_in_changes_between_members_as_percent_of_their_mean_size": 11.7}, "r²SCAN-D4 against ωB97M-V": {"on_each_member's_sign": {"agree": 3, "disagree": 0}, "on_each_pair's_order": {"agree": 3, "disagree": 0}, "mean_difference": 0.21, "mean_absolute_difference_as_percent_of_the_mean_size": 2.0, "mean_absolute_difference_in_changes_between_members_as_percent_of_their_mean_size": 13.3}, "B2GP-PLYP-D3(BJ) against ωB97M-V": {"on_each_member's_sign": {"agree": 3, "disagree": 0}, "on_each_pair's_order": {"agree": 3, "disagree": 0}, "mean_difference": 0.0833, "mean_absolute_difference_as_percent_of_the_mean_size": 0.9, "mean_absolute_difference_in_changes_between_members_as_percent_of_their_mean_size": 9.4}, "CCSD(T) against ωB97M-V": {"on_each_member's_sign": {"agree": 3, "disagree": 0}, "on_each_pair's_order": {"agree": 3, "disagree": 0}, "mean_difference": 0.06, "mean_absolute_difference_as_percent_of_the_mean_size": 0.6, "mean_absolute_difference_in_changes_between_members_as_percent_of_their_mean_size": 5.6}}}, {"quantity": "the threshold at 0 K of dissociative attachment, with the electron on what remains, in eV", "methods_and_checks": ["A threshold is the least energy that an electron has to bring for the parts at rest, with no barrier or resonance calculated, and a negative one means that the step gives out energy. Single points in PySCF, in a triple-zeta basis with diffuse functions (quadruple zeta for CCSD(T)), on ωB97X-D3(BJ) structures, with a shared spin–orbit shift and, unless the value is vertical, zero-point energy. A member may never have been made. Each ion has the lowest form that any start reached. Other isomers weren't searched for, and may lie lower. Thresholds of attachment aren't checked against measurements."], "members": [{"member": "e⁻ + SnF2I → SnF2⁻ + I", "ωB97M-V": -0.62, "PBE0-D3(BJ)": -0.45, "r²SCAN-D4": -0.41, "B2GP-PLYP-D3(BJ)": -0.52, "CCSD(T)": -0.61}, {"member": "e⁻ + SnFI2 → SnFI⁻ + I", "ωB97M-V": -0.81, "PBE0-D3(BJ)": -0.61, "r²SCAN-D4": -0.6, "B2GP-PLYP-D3(BJ)": -0.67, "CCSD(T)": -0.79}, {"member": "e⁻ + SnI3 → SnI2⁻ + I", "ωB97M-V": -0.99, "PBE0-D3(BJ)": -0.76, "r²SCAN-D4": -0.77, "B2GP-PLYP-D3(BJ)": -0.81, "CCSD(T)": -0.96}], "agreement": {"margin": 0.05, "all methods": {"on_each_member's_sign": {"agree": 3, "disagree": 0}, "on_each_pair's_order": {"agree": 3, "disagree": 0}}, "PBE0-D3(BJ) against ωB97M-V": {"on_each_member's_sign": {"agree": 3, "disagree": 0}, "on_each_pair's_order": {"agree": 3, "disagree": 0}, "mean_difference": 0.2, "mean_absolute_difference_as_percent_of_the_mean_size": 24.8, "mean_absolute_difference_in_changes_between_members_as_percent_of_their_mean_size": 16.2}, "r²SCAN-D4 against ωB97M-V": {"on_each_member's_sign": {"agree": 3, "disagree": 0}, "on_each_pair's_order": {"agree": 3, "disagree": 0}, "mean_difference": 0.213, "mean_absolute_difference_as_percent_of_the_mean_size": 26.4, "mean_absolute_difference_in_changes_between_members_as_percent_of_their_mean_size": 2.7}, "B2GP-PLYP-D3(BJ) against ωB97M-V": {"on_each_member's_sign": {"agree": 3, "disagree": 0}, "on_each_pair's_order": {"agree": 3, "disagree": 0}, "mean_difference": 0.14, "mean_absolute_difference_as_percent_of_the_mean_size": 17.4, "mean_absolute_difference_in_changes_between_members_as_percent_of_their_mean_size": 21.6}, "CCSD(T) against ωB97M-V": {"on_each_member's_sign": {"agree": 3, "disagree": 0}, "on_each_pair's_order": {"agree": 3, "disagree": 0}, "mean_difference": 0.02, "mean_absolute_difference_as_percent_of_the_mean_size": 2.5, "mean_absolute_difference_in_changes_between_members_as_percent_of_their_mean_size": 5.4}}}]}